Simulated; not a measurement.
{"formula": "Ca2Ga5Ge", "space_group": "Cmcm", "property": "relaxed structure and formation energy", "method": {"name": "r²SCAN", "program": "dft", "known_error": "On alloys and other crystals with few anions or none in our tests, it missed measured formation enthalpies by 0.05 eV per atom and volumes by 1.5% on average. Its competing phases and elements may have used any of our builds. Put on one zero, their energies agreed within 0.13 meV per atom in nine of ten, but about one magnetic run in fifty ended in another state."}, "notes": ["A learned potential took the relaxation's first steps, and DFT finished it. No distortion of lower symmetry was looked for, except any that an order of spins or orbitals brings, so the crystal may be unstable against one.", "The hull is built from a list of measured and predicted phases of these elements, in the same method. Most of those were relaxed by a learned potential and then loosely by DFT, which in a few left the potential's cell as it was.", "The states at the Fermi level are averaged over about 0.1 eV.", "A label such as Ca1 counts that element's sites, in the structure's order.", "The formation energy is relative to fcc Ca, α-Ga and diamond Ge.", "Our list of phases has no other structure of this formula, so none was compared."], "structure": {"cell": {"a": 4.388, "b": 17.508, "c": 8.641}, "sites": [["Ca", "4a", 0, 0, 0], ["Ca", "4c", 0, 0.1966, 0.25], ["Ga", "4c", 0, 0.4258, 0.25], ["Ga", "8f", 0, 0.1906, 0.6047], ["Ga", "8f", 0, 0.3553, 0.5068], ["Ge", "4c", 0, 0.5672, 0.25]], "relaxed_in": "r²SCAN", "before_relaxation": {"source": "a calculated one from the Alexandria database", "space_group": "Cmcm", "cell": {"a": 4.436, "b": 17.55, "c": 8.79}, "sites": [["Ca", "4a", 0, 0, 0], ["Ca", "4c", 0, 0.1949, 0.25], ["Ga", "4c", 0, 0.4217, 0.25], ["Ga", "8f", 0, 0.1932, 0.6044], ["Ga", "8f", 0, 0.3541, 0.5099], ["Ge", "4c", 0, 0.5652, 0.25]]}}, "values": {"formation_energy_eV_per_atom": -0.455, "energy_above_hull_meV_per_atom": 41, "cohesive_energy_eV_per_atom": 3.24, "band_gap_eV": 0.0, "states_at_fermi_level_per_eV_per_atom": 0.27, "unenhanced_sommerfeld_coefficient_mJ_per_K2_per_mol_of_atoms": 0.63, "density_g_per_cm3": 5.02, "volume_Å3_per_atom": 20.75, "magnetic_order": "none", "dimensions_of_bonding": 3, "is_polar": false, "nearest_neighbours_Å": {"Ga–Ge": 2.47, "Ga–Ga": 2.51, "Ca–Ga": 3.07, "Ca–Ge": 3.15}, "neighbours": {"Ca1": "4 Ge at 3.30 Å and 10 Ga (4 at 3.34, 4 at 3.35 and 2 at 3.46 Å)", "Ca2": "12 Ga at 3.07 to 3.56 Å and 2 Ge at 3.15 Å", "Ga1": "1 Ge at 2.47 Å, 6 Ga (2 at 2.54 and 4 at 3.25 Å) and 4 Ca at 3.34 Å", "Ga2": "6 Ga (3 at 2.51 to 2.53 and 3 at 3.00 to 3.25 Å) and 4 Ca (1 at 3.07, 2 at 3.21 and 1 at 3.46 Å)", "Ga3": "1 Ge at 2.50 Å, 4 Ga (2 at 2.53, 1 at 2.54 and 1 at 3.00 Å) and 5 Ca (2 at 3.17, 2 at 3.35 and 1 at 3.56 Å)", "Ge": "3 Ga (1 at 2.47 and 2 at 2.50 Å) and 6 Ca (2 at 3.15 and 4 at 3.30 Å)"}, "lowest_mixture_of_other_formulas": [{"formula": "CaGa4", "space_group": "I4/mmm", "share_of_atoms": 0.625, "formation_energy_eV_per_atom": -0.422, "structure_is_from": "the Materials Project"}, {"formula": "CaGaGe", "space_group": "P6_3/mmc", "share_of_atoms": 0.375, "formation_energy_eV_per_atom": -0.619, "structure_is_from": "the Materials Project"}], "energy_above_that_mixture_meV_per_atom": 41}, "notes_on_the_results": {"notes": ["The relaxed crystal is itself among the listed phases, one from Alexandria.", "No moments survive from a start with parallel spins.", "Its electrons could fill whole bands, but these overlap the next by at least 1.45 eV."]}, "run_times": {"relaxation_and_ground_state": ["The learned potential PET-MAD, first guess at the structure, which DFT may not use (16 atoms): 12 s on 4 vCPUs (AMD EPYC).", "r²SCAN single point, 4 runs (16 atoms): from 11 s (120 k-points, light settings) to 92 s (40 k-points, spin-polarised) on 4 vCPUs, summing to 3.0 min.", "r²SCAN relaxation (16 atoms, 144 k-points, 6 steps): 18 s on 16 vCPUs (AMD EPYC).", "r²SCAN relaxation (16 atoms, 270 k-points, 6 steps): 4 s on one H100 GPU.", "r²SCAN single point with band energies (16 atoms, 160 k-points, bands at 142 k-points): 71 s on 4 vCPUs (Intel Xeon Platinum 8488C).", "Together these used 22 vCPU-minutes and 4 s of an H100."]}}